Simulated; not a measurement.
{"formula": "Ag2CdGeTe2Se2", "space_group": "C2", "property": "point defect", "of": {"defect": "F on Te's site"}, "method": {"name": "HSE06 supercell at one k-point, with the atoms held where r²SCAN+rVV10 left them after a search in PBEsol, and corrected for its size", "program": "VASP 6.6.1, with our DFT code for the band gap and the permittivities, and pydefect 0.10.1 for the correction"}, "notes": ["Charges from +1 to −1 were calculated, in a supercell of 48 atoms whose images lie 11.5 Å apart. There, at one mean-value k-point, away from Γ, VASP relaxed eleven defect structures with PBEsol, and then, with r²SCAN+rVV10, the best at each charge that the defect held. A relaxation stops, often at its first step in the second functional, once it is predicted to gain under 4 meV more in the first or 8 meV in the second, and that gain is counted. One that runs out of steps may have up to 50 meV left. The size correction (after Kumagai and Oba) uses a static permittivity of 11.1 to 12.1 by axis, from our DFT code's perturbation theory with r²SCAN. That functional gives this crystal a direct gap of only 0.35 eV, so the permittivity is a rough one, from a coarse k-mesh that avoids the points of high symmetry.", "Only the nearest neighbours are listed, so longer bonds may be left out.", "A shallow level's depth isn't the hybrid's own, since the model takes its mass and permittivity from the study in r²SCAN.", "The remaining notes are on the crystal's structure and ground state.", "The ground state's two gaps alone don't show whether spin–orbit coupling has inverted the bands.", "r²SCAN+rVV10 puts Cu's and Ag's filled d levels too high, so such a compound's gap is typically 0.6 to 1.1 eV too narrow, and can close.", "With spin–orbit coupling a gap in r²SCAN+rVV10 is usually too narrow, unless the bands are inverted, so it needn't be nearer the real one than the gap without."], "structure": {"cell": {"a": 13.625, "b": 6.096, "c": 6.067, "beta": 115.02}, "sites": [["Ag", "4c", 0.2481, 0, 0.2837], ["Cd", "2a", 0, 0.5347, 0], ["Ge", "2b", 0, 0.0522, 0.5], ["Te", "4c", 0.1307, 0.7986, 0.8459], ["Se", "4c", 0.114, 0.2608, 0.3693]], "relaxed_in": "r²SCAN+rVV10", "starting_structure": "a calculated one from the Open Quantum Materials Database"}, "values": {"host_band_gap_eV": 0.8, "stable_charges": [1, 0], "transition_levels": [{"charges": "+1/0", "above_valence_band_eV": 0.79, "below_conduction_band_eV": 0.01, "kind": "shallow donor"}]}, "ground_state": {"method": "r²SCAN+rVV10", "program": "our DFT code", "energy_above_hull_meV_per_atom": 34, "magnetic_order": "none"}, "notes_on_the_results": {"notes": ["VASP then ran HSE06 on two of the defect's structures and on the perfect cell, with the atoms held. Those are the states that were stable in r²SCAN or might become so, and the hybrid hasn't tested any other charge. The valence-band top is the perfect cell's highest level, moved by r²SCAN's step from its k-point to the true top, and the gap of 0.8 eV is HSE06's by our DFT code. These values leave out spin–orbit coupling, which narrows the ground state's gap by 0.11 eV.", "As the Fermi level rises through the gap, the defect's charge goes from +1 to 0. (+1/0) is shallow: no deeper state of its electron was found, and a hydrogen-like model with a calculated band mass of 0.11 free-electron masses binds it by roughly 0.011 eV. No negative state was found to be stable in the gap (though the crossing (+1/−1) lies only 0.03 eV inside the conduction band).", "Counting from the valence-band top, the study from r²SCAN+rVV10's energies, in the same gap, has (+1/−1) at 0.64 eV.", "At a charge of +1, it has 1 Ge at 1.78 Å, where Te had 1 Ge at 2.61 Å, 2 Ag at 2.74 to 2.79 Å and 1 Cd at 2.84 Å (of which 2 Ag are now 3.88 to 3.92 Å away and 1 Cd is now 3.92 Å away), and lies 1.0 Å off the site, and one Ag atom has moved 0.8 Å away from the defect's site."], "on_the_method": {"known_error": "Twenty donors' levels were 0.13 eV from measured ones on average, but the eight deeper than 0.1 eV were 0.3 off and the worst 1.2."}}, "run_times": {"this_property": ["Our DFT code, r²SCAN single point, 2 runs (8 atoms): 8 s (48 k-points) and 28 s (180 k-points) on 4 vCPUs (Intel Xeon 6975P-C).", "Our DFT code, r²SCAN single point with band energies, 2 runs (8 atoms, 96 k-points): 15 s (bands at 5 k-points) and 68 s (bands at 185 k-points) on 4 vCPUs (Intel Xeon 6975P-C).", "Our DFT code, HSE06 single point with band energies (8 atoms, 75 k-points, bands at 2 k-points): 2.5 min on 16 vCPUs (AMD EPYC).", "Our DFT code, HSE06 single point (8 atoms, 75 k-points): 2.0 min on 16 vCPUs (AMD EPYC).", "Our DFT code, r²SCAN single point with band energies (8 atoms, 75 k-points, bands at 4 k-points): 16 s on 4 vCPUs (AMD EPYC).", "Our DFT code, r²SCAN DFPT permittivity and Born charges with their ground state (8 atoms, 32 k-points): 2.2 min on 16 vCPUs (AMD EPYC).", "Our DFT code, r²SCAN DFPT Γ-point phonons with their ground state (8 atoms, 32 k-points): 26 s on 16 vCPUs (AMD EPYC).", "pydefect, finite-size charge corrections, 13 runs: 2 to 3 s each on 4 vCPUs, summing to 31 s.", "Its runs, timed or not, include those on the perfect crystal, and the semilocal search for the defect's structures."]}}